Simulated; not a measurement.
{"formula": "YAg2GaS4", "space_group": "P1", "property": "point defect", "of": {"defect": "Ag vacancy", "site": ["Ag", "1a", 0.2212, 0.9388, 0.4368]}, "method": {"name": "DD-RSH-CAM supercell at one k-point, with the atoms held where r²SCAN left them after a search in PBEsol, and corrected for its size", "program": "VASP 6.6.1, with our DFT code for the band gap and the permittivities, and pydefect 0.10.1 for the correction"}, "notes": ["Only the nearest neighbours are listed, so longer bonds may be left out.", "The remaining notes are on the crystal's structure and ground state.", "r²SCAN puts Cu's and Ag's filled d levels too high, so such a compound's gap is typically 0.6 to 1.1 eV too narrow, and can close."], "caution": "Some of these results are doubtful; see the notes after them.", "structure": {"cell": {"a": 7.535, "b": 7.786, "c": 7.801, "alpha": 103.25, "beta": 109.99, "gamma": 112.96}, "sites": [["Ag", "1a", 0, 0, 0], ["Ag", "1a", 0.2212, 0.9388, 0.4368], ["Ag", "1a", 0.4782, 0.1818, 0.1636], ["Ag", "1a", 0.7244, 0.4127, 0.9578], ["Y", "1a", 0.3793, 0.5927, 0.9736], ["Y", "1a", 0.8565, 0.0787, 0.4417], ["Ga", "1a", 0.4332, 0.5495, 0.5205], ["Ga", "1a", 0.9695, 0.5799, 0.5732], ["S", "1a", 0.2873, 0.372, 0.1832], ["S", "1a", 0.3479, 0.3088, 0.6533], ["S", "1a", 0.3521, 0.7784, 0.6914], ["S", "1a", 0.4241, 0.8868, 0.2559], ["S", "1a", 0.812, 0.7776, 0.6268], ["S", "1a", 0.8255, 0.7899, 0.1558], ["S", "1a", 0.8793, 0.3556, 0.2738], ["S", "1a", 0.929, 0.3911, 0.7578]], "relaxed_in": "r²SCAN", "starting_structure": "a calculated one from the Alexandria database"}, "values": {"host_band_gap_eV": 2.2, "stable_charges": [1, 0, -1], "further_charges_may_be_stable": true, "transition_levels": [{"charges": "+1/0", "above_valence_band_eV": 0.1, "below_conduction_band_eV": 2.1}, {"charges": "0/-1", "above_valence_band_eV": 0.61, "below_conduction_band_eV": 1.6}]}, "ground_state": {"method": "r²SCAN", "program": "our DFT code", "energy_above_hull_meV_per_atom": 92, "magnetic_order": "none"}, "notes_on_the_results": {"notes": ["Charges from +1 to −1 were calculated, in a supercell of 64 atoms whose images lie 12.2 Å apart. There, at one mean-value k-point, away from Γ, VASP relaxed eleven defect structures with PBEsol, and then, with r²SCAN, the best at each charge that the defect held. A relaxation stops, often at its first step in the second functional, once it is predicted to gain under 4 meV more in the first or 8 meV in the second, and that gain is counted. One that runs out of steps may have up to 50 meV left. The size correction (after Kumagai and Oba) uses a static permittivity of 10.6 to 13.5 by axis. Of three sites it is on the one that is lowest at a charge of −1, by 0.15 and 0.31 eV in PBEsol. Its other charges were started only there, and on another site its levels may differ. Of the four sites that Ag has, only three were calculated.", "VASP then ran DD-RSH-CAM on three of the defect's structures and on the perfect cell, with the atoms held. Those are the states that were stable in r²SCAN or might become so, and the hybrid hasn't tested any other charge. The valence-band top is the perfect cell's highest level, moved by r²SCAN's step from its k-point to the true top, and the gap of 2.2 eV is DD-RSH-CAM's by our DFT code. DD-RSH-CAM's share of exact exchange falls from 100% at short range to 16% at long range, which is the inverse of the crystal's electronic permittivity, and is half way between at 0.4 Å.", "As the Fermi level rises through the gap, the defect's charge goes from +1 to 0, then −1. (+1/0) lies 0.10 eV above the valence-band top and 2.10 eV below the conduction-band bottom. (0/−1) lies 0.61 eV above the valence-band top and 1.60 eV below the conduction-band bottom.", "Counting from the valence-band top, the study from r²SCAN's energies, in HSE06's gap of 1.8 eV, has (0/−1) at 0.55 eV. That puts (0/−1) 1.20 eV below HSE06's conduction-band bottom. That study's energy at a charge of 0 isn't plain r²SCAN's, whose self-interaction tends to spread a carrier. The trapped hole's energy is taken from its orbital, as calculated in the same structure without that carrier.", "At a charge of −1, its 4 nearest S (at first 2.49 to 2.69 Å away) move by up to 0.1 Å outwards and 0.1 Å inwards. At a charge of 0, with one unpaired electron and 69% of the atoms' spin on two S and one Ag, its 4 nearest S (at first 2.49 to 2.69 Å away) move by up to 0.1 Å outwards and 0.1 Å inwards. At a charge of +1, one S atom nearby moves 1.0 Å towards the site, and then has 1 S at 2.13 Å and 1 Ga at 2.38 Å, while one other S atom moves 0.8 Å.", "At a charge of +1, DD-RSH-CAM leaves a force of 0.7 eV/Å, net of any in the perfect cell, on an atom, so that state might gain up to some tenths of an eV by relaxing. With self-interaction taken out, the study in r²SCAN traps a hole 0.55 eV from the valence-band top, at a charge of 0. Methods can differ by half an eV or more on such a carrier, even on one structure.", "No starting structure put a second hole into the first one's distortion, so a state with two may lie lower than any here, which would deepen its level or add one.", "The level (+1/0) lies so near the valence-band top that the charge +1 may not be stable."], "on_the_method": {"known_error": "This sort of defect wasn't checked systematically, but donors' levels deeper than 0.1 eV were 0.4 eV from measured ones on average, and anion vacancies' 0.2 eV."}}, "run_times": {"this_property": ["Our DFT code, r²SCAN DFPT permittivity and Born charges with their ground state (16 atoms, 4×4×4 k-mesh, further k-points of its own for the field's response): 3.4 min on 16 vCPUs (Intel Xeon).", "Our DFT code, RPA@r²SCAN dielectric matrix at one q-point with its ground state (16 atoms, 1 k-point, 1,500 empty bands, 150 eV screening cutoff): 35 s on 16 vCPUs (Intel Xeon).", "Our DFT code, DD-RSH-CAM single point (16 atoms, 48 k-points): 5.1 min on 32 vCPUs (Intel Xeon).", "Our DFT code, r²SCAN single point (16 atoms, 3×3×3 k-mesh): 25 s on 4 vCPUs (Intel Xeon).", "Our DFT code, HSE06 single point (16 atoms, 48 k-points): 3.5 min on 32 vCPUs (Intel Xeon).", "Our DFT code, r²SCAN single point with band energies (16 atoms, 4×4×4 k-mesh, bands at 4 k-points): 21 s on 16 vCPUs (Intel Xeon).", "Our DFT code, r²SCAN DFPT Γ-point phonons, permittivity and Born charges with their ground state (16 atoms, 4×4×4 k-mesh, further k-points of its own for the field's response): 5.7 min on 16 vCPUs (Intel Xeon).", "pydefect, finite-size charge corrections, 16 runs: 2 to 3 s each on 4 vCPUs, summing to 42 s.", "Its runs, timed or not, include those on the perfect crystal, and the semilocal search for the defect's structures."]}}